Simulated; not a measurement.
{"formula": "CsCuS4", "space_group": "P2_12_12_1", "property": "point defect", "of": {"defect": "interstitial H"}, "method": {"name": "r²SCAN+rVV10 supercell at one k-point, searched from several starting structures in PBEsol, corrected for its size, and set against HSE06's band edges", "program": "VASP 6.6.1, with our DFT code for the band edges and the permittivity, and pydefect 0.10.1 for the correction"}, "notes": ["Charges from +1 to −1 were calculated, in a supercell of 48 atoms whose images lie 10.2 Å apart. There, at one mean-value k-point, away from Γ, VASP relaxed twelve defect structures with PBEsol, and then, with r²SCAN+rVV10, the best at each charge that the defect held. A relaxation stops, often at its first step in the second functional, once it is predicted to gain under 4 meV more in the first or 8 meV in the second, and that gain is counted. One that runs out of steps may have up to 50 meV left. The size correction (after Kumagai and Oba) uses a static permittivity of 5.4 to 8.6 by axis.", "Only its likeliest places were calculated, so a lower one may have been missed. Only the nearest neighbours are listed, so longer bonds may be left out. HSE06 often makes so wide a gap too narrow, by a few tenths of an eV or, in the widest, by over 2 eV, so levels may lie further from one edge or both than is given, and one just inside the true gap may be missed. The edges' error also passes into the formation energies of charged states, and of those with a shallow or localised carrier.", "The remaining notes are on the crystal's structure and ground state.", "r²SCAN+rVV10 puts Cu's and Ag's filled d levels too high, so such a compound's gap is typically 0.6 to 1.1 eV too narrow, and can close."], "caution": "Some of these results are doubtful; see the notes after them.", "values": {"host_band_gap_eV": 2.85, "stable_charges": [1, 0, -1], "transition_levels": [{"charges": "+1/0", "above_valence_band_eV": 0.61, "below_conduction_band_eV": 2.24}, {"charges": "0/-1", "above_valence_band_eV": 1.23, "below_conduction_band_eV": 1.62}], "formation_energy_with_fermi_level_at_valence_band_top_eV": {"+1": 0.51, "0": 1.12, "-1": 2.35}, "formation_energy_with_fermi_level_in_mid_gap_eV": 0.92, "growth_for_these_energies": {"favours_the_defect": "most", "chemical_potentials_from_elements_at_0_K_eV": {"H": -0.71}, "in_equilibrium_with": ["H₂ gas at 1000 K and 1 bar"]}, "unpaired_electrons": {"+1": 0, "0": 1, "-1": 0}, "capture_of_a_carrier": {"charge_before": 0, "captures": "electron", "zero_phonon_line_eV": 1.62, "relaxation_energy_eV": 0.25, "mean_phonon_energy_meV": 30, "huang_rhys_factor": 8.3, "classical_barrier_to_nonradiative_capture_eV": 1.89, "emission_peak_if_radiative_eV": 1.37, "emission_width_at_300_K_eV": 0.28}}, "structure": {"cell": {"a": 5.208, "b": 8.713, "c": 13.472}, "sites": [["Cs", "4a", 0.1633, 0.0713, 0.3353], ["Cu", "4a", 0.0338, 0.1423, 0.0623], ["S", "4a", 0.0682, 0.568, 0.9239], ["S", "4a", 0.1212, 0.706, 0.5926], ["S", "4a", 0.1506, 0.3597, 0.8486], ["S", "4a", 0.1818, 0.9007, 0.0963]], "relaxed_in": "r²SCAN+rVV10", "starting_structure": "a measured one from the Crystallography Open Database"}, "ground_state": {"method": "r²SCAN+rVV10", "program": "our DFT code", "energy_above_hull_meV_per_atom": 5, "magnetic_order": "none"}, "notes_on_the_results": {"notes": ["Aligned by the mean electrostatic potential, HSE06's valence-band top lies 0.55 eV below r²SCAN+rVV10's, and its conduction-band bottom 0.31 eV above r²SCAN+rVV10's, whose gap is 1.99 eV with the supercell's settings. Unless it is said below, a deep level stays put while those edges move, so its depth changes by that edge's shift.", "At a charge of +1, it has 1 S at 1.35 Å. At a charge of 0, with one unpaired electron and 66% of the atoms' spin on one Cu and three S, it has 1 S at 1.41 Å. At a charge of −1, it has 1 S at 1.40 Å.", "At a charge of 0 the defect can capture an electron from the conduction-band bottom, which frees 1.62 eV. The atoms then move, by 2.9 amu^½ Å in mass-weighted distance, and give 0.25 eV to phonons, so the emission peaks at 1.37 eV. Of that relaxation, 0.08 eV is the correction for the cell's size, mostly for the ions' polarisation beyond it. The motion and its forces are only those within the cell. By the forces that set off that motion, the phonons' mean energy is 30 meV, and so the Huang–Rhys factor is 8.3. That makes the band 0.20 eV wide at half its height in the cold, and 0.28 eV at 300 K. The two states' parabolas cross 1.9 eV up, which is the classical barrier to capture without light. Any error in HSE06's gap passes into these energies. Stiff modes rule the phonons' mean energy, so the Huang–Rhys factor is a lower bound. The electron is taken from its band's edge, though by this method it first traps itself in this crystal, by 0.94 eV, which would lower the zero-phonon line by as much. In our tests in GaN, this method's emission peaks were 0.15 to 0.9 eV too low.", "H is bonded at −1 as it is at +1, so it isn't a hydride there, and the two electrons are on the host.", "H₂ is taken as no richer than at 1000 K and 1 bar, and all else is at 0 K. Steam and hydrogen's other gaseous compounds are counted only as solids at 0 K, so in a crystal that hydrogen reduces easily the true formation energy is higher. With the Fermi level less than 0.50 eV below the conduction-band bottom its energy is below zero, so it would form until it had pushed the Fermi level back."], "on_the_method": {"known_error": "This sort of defect wasn't checked systematically, but donors' levels deeper than 0.1 eV were 0.4 eV from measured ones on average, and anion vacancies' 0.6 eV; formation energies were 0.5 eV off for Schottky and Frenkel pairs, nearly all in halides, and a like calculation of neutral oxygen vacancies was 0.8 eV off."}}, "run_times": {"this_property": ["Our DFT code, r²SCAN single point (24 atoms, 16 k-points): 16 s on 4 vCPUs (AMD EPYC).", "Our DFT code, r²SCAN single point (24 atoms, 60 k-points): 18 s on 16 vCPUs (AMD EPYC).", "Our DFT code, r²SCAN single point with band energies, 3 runs (24 atoms, 16 k-points): from 12 s (bands at 19 k-points) to 35 s (bands at 48 k-points) on 16 vCPUs (AMD EPYC), summing to 64 s.", "Our DFT code, HSE06 single point with band energies (24 atoms, 20 k-points, bands at 3 k-points): 5.0 min on 32 vCPUs (Intel Xeon).", "Our DFT code, r²SCAN single point with band energies (24 atoms, 54 k-points, bands at 4 k-points): 11 s on 16 vCPUs (AMD EPYC).", "Our DFT code, r²SCAN DFPT Γ-point phonons, permittivity and Born charges with their ground state (24 atoms, 30 k-points, further k-points of its own for the field's response): 2.4 min on 16 vCPUs (AMD EPYC).", "pydefect, finite-size charge corrections, 14 runs: 2 to 3 s each on 4 vCPUs, summing to 32 s.", "Its runs, timed or not, include those on the perfect crystal, and any on an element, but not those behind its hull of competing phases."]}}